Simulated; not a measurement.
{"formula": "C13H20O7", "space_group": "P2_1", "property": "refractive index and optical absorption", "method": {"name": "r²SCAN+rVV10 by independent particles, moved to HSE06's gap, without excitons, local fields, phonons or spin–orbit coupling", "program": "dft", "known_error": "In our tests on three crystals of molecules or rare-gas atoms the refractive index was 6 to 9% too high, partly because their relaxed cells are denser than the measured ones."}, "notes": ["Local fields, which are strong in a molecule or a molecular ion, would lower the index most along its bonds, and can halve the birefringence, though they hardly changed a carbonate's.", "The onsets rest on HSE06's gap, which is too narrow in such crystals, and leave out excitons, which lower a real edge and so take back much of that error, or reverse it. In our two tests, that gap lay 0.3 and 0.4 eV above the measured edge of absorption.", "Coordinates of k are in the reciprocal axes of the conventional cell.", "The remaining notes are on the crystal's structure and ground state.", "In a crystal of molecules, the gap in r²SCAN+rVV10 was typically 35 to 45% narrower than by G₀W₀ in our tests."], "structure": {"cell": {"a": 7.497, "b": 9.901, "c": 9.104, "beta": 103.03}, "sites": [["C", "2a", 0.0378, 0, 0.2427], ["C", "2a", 0.0435, 0.6775, 0.6126], ["C", "2a", 0.1275, 0.5458, 0.207], ["C", "2a", 0.1935, 0.2927, 0.5524], ["C", "2a", 0.2455, 0.6948, 0.6873], ["C", "2a", 0.2591, 0.2159, -0.0023], ["C", "2a", 0.2726, 0.8065, 0.8074], ["C", "2a", 0.3545, 0.7454, 0.5761], ["C", "2a", 0.3588, 0.695, 0.1732], ["C", "2a", 0.3758, 0.8944, 0.6069], ["C", "2a", 0.4234, 0.7742, 0.9465], ["C", "2a", 0.421, 0.8388, 0.191], ["C", "2a", 0.4563, 0.8838, 0.0635], ["H", "2a", -0.0021, 0.5467, 0.2419], ["H", "2a", 0.0269, 0.6005, 0.5224], ["H", "2a", 0.0796, 0.9348, 0.3416], ["H", "2a", 0.1044, 0.4775, 0.8132], ["H", "2a", 0.1245, 0.9796, 0.1644], ["H", "2a", 0.1099, 0.495, 0.0978], ["H", "2a", 0.1469, 0.8291, 0.8438], ["H", "2a", 0.1558, 0.1873, 0.0586], ["H", "2a", 0.174, 0.2522, 0.6598], ["H", "2a", 0.2296, 0.4912, 0.2909], ["H", "2a", 0.2493, 0.3945, 0.5694], ["H", "2a", 0.2142, 0.307, 0.9322], ["H", "2a", 0.2881, 0.2278, 0.5099], ["H", "2a", 0.2871, 0.7287, 0.4581], ["H", "2a", 0.2786, 0.1349, 0.9209], ["H", "2a", 0.2986, 0.5993, 0.7386], ["H", "2a", 0.4309, 0.8939, 0.2955], ["H", "2a", 0.449, 0.6241, 0.2481], ["H", "2a", 0.4906, 0.7004, 0.5965], ["H", "2a", 0.504, 0.983, 0.0402], ["O", "2a", 0.0222, 0.3022, 0.4465], ["O", "2a", 0.0602, 0.1384, 0.2829], ["O", "2a", 0.181, 0.6834, 0.1966], ["O", "2a", 0.3238, 0.9262, 0.7356], ["O", "2a", 0.3636, 0.6613, 0.0209], ["O", "2a", 0.4313, 0.9802, 0.5342], ["O", "2a", 0.4228, 0.2396, 0.1092]], "relaxed_in": "r²SCAN+rVV10", "starting_structure": "a measured one from the Crystallography Open Database"}, "values": {"refractive_index_at_long_wavelengths": 1.58, "electronic_permittivity": 2.5, "refractive_index_at_589_nm": 1.59, "refractive_index_at_589_nm_by_polarisation": {"at 30° from a": 1.54, "along b": 1.59, "at 17° from c": 1.65}, "birefringence_at_long_wavelengths": 0.1, "birefringence_at_589_nm": 0.108, "abbe_number": 64, "onset_of_direct_absorption_at_1_per_μm_eV": 6.26, "onset_above_band_gap_eV": 0.05, "onset_of_direct_absorption_at_10_per_μm_eV": 6.35, "direct_absorption_at_589_nm_per_μm": 0, "efficiency_of_an_ideal_solar_cell_0.5_μm_thick_by_direct_absorption_percent": 0.0}, "ground_state": {"method": "r²SCAN+rVV10", "program": "dft", "energy_above_hull_meV_per_atom": 240, "magnetic_order": "none"}, "notes_on_the_results": {"notes": ["Every transition is moved up by 1.29 eV, which makes the least direct gap 6.24 eV, as in HSE06. The band gap in HSE06 is 6.21 eV, and without phonons nothing is absorbed between the two.", "The transition across r²SCAN+rVV10's least direct gap, at a point near k = (0.27, 0, 0.07), is weak: its Kane energy 2|p|²/m is 0.04 eV, as a mean over polarisations. No transition at that point up to 3.0 eV higher has a mean Kane energy of 1 eV.", "The polarisations' onsets lie close together: their spread, from where one reaches 1 per μm to where all do, is 0.05 eV.", "Up to 13 eV, the mean ε₂, smoothed by 0.1 eV, has peaks of 0.80 at 6.6 eV, 1.1 at 7.1 eV and 0.91 at 8.2 eV.", "The remaining notes are on the crystal's structure and ground state.", "Its volume ends 6% smaller than in the measured structure from which it began. The calculation leaves out thermal and zero-point expansion."]}, "run_times": {"this_property": ["HSE06 single point with band energies (80 atoms, 12 k-points, bands at 8 k-points): 37 s on 32 vCPUs (Intel Xeon).", "r²SCAN+rVV10 single point with independent-particle optics (80 atoms, 24 k-points, 287 bands, k·p interpolation between the k-points): 75 s on 16 vCPUs (Intel Xeon).", "r²SCAN+rVV10 single point with independent-particle optics (80 atoms, 24 k-points, 1 k-point for the optics, 121 empty bands): 42 s on 16 vCPUs (Intel Xeon).", "Together these used 51 vCPU-minutes."]}}